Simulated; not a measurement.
{"formula": "AgHgF4", "space_group": "I4/mcm", "property": "magnetic ground state among collinear orders", "method": {"name": "r²SCAN", "program": "dft", "known_error": "On insulators without a U in our tests, it told rightly whether a magnet has a net moment or is an antiferromagnet in 124 of 135, missed measured ordered moments by 0.4 μB on average, and gave an order to 9 of 22 that really have none. Its competing phases and elements may have used any of our builds. Put on one zero, their energies agreed within 0.13 meV per atom in nine of ten, but about one magnetic run in fifty ended in another state."}, "notes": ["The moments are spins alone, and a site's is that within a sphere whose radius is about 0.4 of its atom's shortest bond.", "The values with spin–orbit coupling rest on a further run, with no atom moved and the spins started along c. All the others leave it out."], "caution": "Some of these results are doubtful; see the notes after them.", "values": {"magnetic_order": "antiferromagnetic", "kind_of_order_is_decided_in_this_method": true, "net_moment_μB_per_formula_unit": 0.0, "site_moments_μB": {"Ag": [0.57, -0.57], "F": [0.09, -0.09]}, "with_spin_orbit": {"sizes_of_spin_moments_μB": {"Ag": 0.56}}, "without_it_on_the_same_k_points": {"sizes_of_spin_moments_μB": {"Ag": 0.57}}, "list_of_orders": [{"order": "the ground state's order (spins opposed in none of the Ag–Ag pairs at 3.92 Å and all at 5.49 Å)", "energy_meV_per_magnetic_atom": -3.6}, {"order": "spins opposed in all of the Ag–Ag pairs at 3.92 Å and none at 5.49 Å", "energy_meV_per_magnetic_atom": -2.2}, {"order": "spins opposed in half of the Ag–Ag pairs at 3.92 Å and none at 5.49 Å", "energy_meV_per_magnetic_atom": -1.7}, {"order": "spins opposed in half of the Ag–Ag pairs at 3.92 Å and half at 5.49 Å", "energy_meV_per_magnetic_atom": -1.4}, {"order": "parallel spins", "energy_meV_per_magnetic_atom": 0}]}, "structure": {"cell": {"a": 5.54, "c": 10.976}, "sites": [["Ag", "4d", 0, 0.5, 0], ["Hg", "4a", 0, 0, 0.25], ["F", "16l", 0.196, 0.696, 0.1307]], "relaxed_in": "r²SCAN", "starting_structure": "a calculated one, made by putting other elements into a structure from the Materials Project or the Crystallography Open Database and relaxing it with the learned potential PET-OMat"}, "ground_state": {"method": "r²SCAN", "program": "dft", "energy_above_hull_meV_per_atom": 0}, "notes_on_the_results": {"notes": ["By their coarse meshes of k-points, the list's energies can be several meV off.", "Spins are parallel out to 3.92 Å, and opposed in all of the Ag–Ag pairs at 5.49 Å and in none at 5.54 Å. The spins form alternating (001) layers, 5.5 Å apart.", "This is the lowest state found from eight collinear starts. The list's distances and energies, per Ag, are from rougher runs with fewer k-points, on the structure relaxed from parallel spins. With the two compared states relaxed and with the full k-points, this state lies 3.7 meV per Ag below parallel spins. The list leaves out further states, from −0.8 up.", "Without a U, the gap in r²SCAN of a compound with moments on an open d shell can be several times too narrow."]}}